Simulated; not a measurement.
{"formula": "Y4PNSe2", "space_group": "P2/m", "property": "electric field gradients and quadrupole couplings", "method": {"name": "r²SCAN", "program": "dft", "known_error": "In our tests on 74 crystals, 83 quadrupole couplings of various elements lay typically 10% from the measured ones, and within 25% four times in five, though small ones can be far off."}, "notes": ["The gradients are for atoms at rest. Vzz is the tensor's principal value of largest size. A coupling is the size of eQVzz/h, for the isotope's tabulated quadrupole moment Q (Stone, IAEA, INDC(NDS)-0833, 2021). A site's number counts its element's sites in the structure's order."], "caution": "Some of these results are doubtful; see the notes after them.", "structure": {"cell": {"a": 6.706, "b": 3.857, "c": 6.938, "beta": 108.67}, "sites": [["Y", "2m", 0.2818, 0, 0.7924], ["Y", "2n", 0.261, 0.5, 0.2152], ["P", "1a", 0, 0, 0], ["N", "1e", 0.5, 0.5, 0], ["Se", "1f", 0, 0.5, 0.5], ["Se", "1g", 0.5, 0, 0.5]], "relaxed_in": "r²SCAN", "starting_structure": "a calculated one from the Alexandria database"}, "values": {"sites": {"Y1": {"Vzz_1e21_V_per_m2": -3.06, "asymmetry": 0.03}, "Y2": {"Vzz_1e21_V_per_m2": 2.36, "asymmetry": 0.79}, "P": {"Vzz_1e21_V_per_m2": -0.48, "asymmetry": 0.94}, "N": {"Vzz_1e21_V_per_m2": -0.76, "asymmetry": 0.39, "Vzz_axis": "at 16° to its shortest bond (to Y)", "isotope": "14N", "quadrupole_coupling_size_MHz": 0.374, "highest_NQR_line_MHz": 0.316}, "Se1": {"Vzz_1e21_V_per_m2": 4.07, "asymmetry": 0.61}, "Se2": {"Vzz_1e21_V_per_m2": 4.2, "asymmetry": 0.92}}}, "ground_state": {"method": "r²SCAN", "program": "dft", "energy_above_hull_meV_per_atom": 88, "magnetic_order": "none"}, "notes_on_the_results": {"notes": ["By Löwdin's projections, N's p orbital along the axis of Vzz holds 1.43 electrons, and the two across it 1.41 each on average. These counts move charge from anions to cations, so they compare only between sites with like neighbours, and to about 0.03 electron. In our tests an imbalance of under 0.2 electron followed the gradient poorly.", "At Y1, Y2, P, Se1 and Se2, a coarser mesh of k-points may change the gradient by up to a quarter, or by 0.04 × 10²¹ V/m² where it is small.", "Where the asymmetry is near 1, Vzz's sign and axis say little."]}, "run_times": {"this_property": ["r²SCAN single point with electric field gradients, 2 runs (8 atoms): 10 s (1,120 k-points) and 16 s (2,420 k-points) on 16 vCPUs (AMD EPYC).", "r²SCAN single point (8 atoms, 490 k-points): 11 s on 16 vCPUs (AMD EPYC).", "Together these used 9.9 vCPU-minutes."]}}